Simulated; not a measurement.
{"formula": "SrSe", "space_group": "Fm-3m", "property": "the elastic constants, and the bulk, shear and Young's moduli", "method": {"name": "small strains, starting from the crystal as relaxed in vdW-DF3-opt2", "program": "VASP 6.6.1", "run_in": "vdW-DF3-opt2", "as_run": ["VASP strained the relaxed crystal, in vdW-DF3-opt2."], "in_general": "The cell is strained slightly along each independent direction, its atoms are relaxed, and the elastic constants are read from the stresses, in the ground state's own method and magnetic order. The moduli are Hill's means for a dense polycrystal at 0 K. They say how a perfect crystal gives at first, and nothing of when it yields or breaks. Our DFT code, VASP or ABINIT gives the forces and stresses, and our own scripts fit the constants to them. Outside our DFT code they also relax the atoms, and they correct VASP's stress for its cutoff."}, "notes": ["VASP strained the relaxed crystal, in vdW-DF3-opt2."], "structure": {"cell": {"a": 6.228}, "sites": [["Sr", "4a", 0, 0, 0], ["Se", "4b", 0.5, 0.5, 0.5]], "relaxed_in": "vdW-DF3-opt2", "starting_structure": "a measured one from the Crystallography Open Database"}, "values": {"bulk_modulus_in_GPa": 45, "shear_modulus_in_GPa": 30, "Young's_modulus_in_GPa": 73}, "notes_on_the_results": {"notes": ["Elastic constants in GPa (atoms relaxed under strains of about 1%): C₁₁ = 109, C₁₂ = 13.5, C₄₄ = 21.4.", "A polycrystal, by Hill's mean: bulk modulus 45.2 GPa, shear modulus 29.6 GPa, Young's modulus 73.0 GPa, Poisson's ratio 0.23."]}, "run_times": {"this_calculation": ["The learned potential PET-OMat, finite-difference Hessian to precondition DFT's relaxation, 2 runs (2 atoms): 1 s each on 4 vCPUs (AMD EPYC).", "VASP, vdW-DF3-opt2 relaxation in a fixed cell for the elastic constants, 2 runs (2 atoms, 7×7×7 k-mesh, 1 step): 18 to 21 s each on 16 vCPUs (AMD EPYC).", "Together these used 11 vCPU-minutes."]}}